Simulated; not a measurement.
{"material": "amorphous SiO₂/largely crystalline HfO₂ with an oxide layer of 75% Sn and 25% La", "family": "dipole layers between amorphous silica and largely crystalline hafnia", "design": {"dopant": "Sn", "codopant": "La", "share": 25}, "added_cations_1e14_per_cm2": {"La": 1.81, "Sn": 5.44}, "method": "Learned potentials made this structure. NEP89 quenched the two films, and PET-MAD relaxed them, and then, with every mass set to 25 u, melted the middle of the stack at 5000 K, held it at 3200 K for 4.5 ps, cooled it to 1400 K in 9 ps and then to 100 K, and relaxed it. r²SCAN at 500 eV (PAW, Γ point, dipole correction) then relaxed it for up to 12 steps, towards 0.12 eV/Å. Atoms tagged 0 stayed where the potentials put them, and those tagged 2 moved as one body. The undoped stacks' and crystalline oxides' values were calculated beforehand in the DFT code, with the same PAW files. A threshold shift is the vacuum step of a blank, which is the same stack with a layer of HfO₂, less this stack's.", "check_against_measurements": "This method missed its check: for six elements, differences between mean shifts were 0.32 V off, where 0.25 was allowed and predicting no change gives 0.44. That supports a large change's direction, and not its size. The other quantities are unchecked. No measured shift was compared for Sn.", "limits": "There is no silicon channel, gate metal or fixed charge, and the layer was put at the interface by hand. The potentials have no explicit long-range electrostatics. PET-MAD's energies favour large dipoles more than r²SCAN's do, so it probably exaggerates differences between layers. The slab's free faces can set its gap. The melt's height is fixed by an assumed volume for each oxide, which the added thickness mostly repeats.", "note": "This is one small glass. Its step scatters from glass to glass by 0.6 to 1.2 V, depending on the layer, so only the mean of many is a prediction. A state's shares are as the DFT code divides it among the atoms, and another division would give other shares.", "zero_of_the_shifts": "The blank only adds HfO₂ to HfO₂, which should shift nothing, yet its vacuum step lies 0.26 ± 0.05 V from that of the stack with no layer, for an unknown cause. So the zero of these shifts is unsure by about that much, and those from the blank were mostly more negative than the measured ones. This layer's mean shift is negative from the blank and positive from the stack with no layer, so the calculation doesn't show which way it moves a threshold.", "threshold_shift_of_all_cells_V": {"mean": -0.218, "standard_error": 0.074, "cells": 124, "mean_from_the_stack_with_no_layer": 0.048}, "r2SCAN": {"vacuum_step_hafnia_less_silica_eV": -0.193, "slab_gap_eV": 2.619, "highest_filled_state_shares": {"Si": 0.0, "O": 0.94, "Hf": 0.05, "Sn": 0.0, "La": 0.0}, "lowest_empty_state_shares": {"Si": 0.02, "O": 0.61, "Hf": 0.03, "Sn": 0.3, "La": 0.03}, "threshold_shift_V": -1.335, "largest_force_left_eV_per_angstrom": 0.143, "dopants": {"La": {"effective_coordination_number": 3.62, "oxygen_bond_angstrom": 2.313, "share_of_its_oxygens_on_Si": 0.38, "share_of_its_oxygens_on_Hf": 0.62}, "Sn": {"effective_coordination_number": 4.88, "oxygen_bond_angstrom": 2.019, "share_of_its_oxygens_on_Si": 0.29, "share_of_its_oxygens_on_Hf": 0.43}}, "Si_O_Si_bridges": 43, "oxygens_on_one_Si": 10, "O_O_bonds": 0}, "structure_from_the_learned_potentials": {"cell_angstrom": [10.5, 10.5, 29.0], "elements": "Si O O O O O O O O O Si O Si O O Si Si Si O O O O Si O O O O O Si O O Si O O O Si Si O O O O O O O O Si O Si O O Si Si Si O Si Si Si Si O O Si O O Si O O O Si O O Si O O O Hf Hf Hf O O Hf Hf O O O O Hf O O O Hf O O Hf O O O Hf O O Hf Hf Hf O Hf O O O O Hf O Hf O O O Hf Hf O O O O Hf O Hf O Hf O O O O Hf O O O O O O O Hf O O O O Hf Hf O O Sn O O O O Sn Sn O Sn Sn O O Sn La La O O O O O O", "tags": "10111111100010110000100100100100111111000100100010111111100011001100011121121111111122221112121212122121122122222111212221212212122211211121122211111111111111111111111", "positions_angstrom": [[7.049, 4.084, 12.247], [1.604, 3.578, 8.444], [8.909, 1.495, 9.692], [0.701, 2.986, 10.866], [7.81, 5.487, 11.974], [8.156, 9.556, 9.481], [7.559, 0.262, 11.675], [5.697, 4.075, 11.372], [5.668, 9.304, 10.277], [5.848, 6.997, 8.807], [1.526, 3.075, 6.911], [8.261, 9.441, 5.18], [8.621, 1.468, 11.297], [1.726, 1.472, 6.846], [9.922, 6.901, 11.69], [0.918, 6.921, 11.026], [8.939, 3.014, 5.826], [4.393, 4.19, 6.853], [9.164, 0.213, 7.303], [5.529, 4.785, 5.795], [4.365, 0.881, 10.783], [5.599, 0.946, 6.009], [9.341, 0.075, 5.686], [1.867, 7.348, 12.246], [7.541, 5.536, 7.365], [2.897, 3.779, 6.248], [4.702, 1.355, 13.406], [0.413, 10.182, 5.424], [8.28, 0.438, 8.624], [3.782, 5.0, 12.915], [4.138, 5.215, 8.086], [7.196, 8.347, 5.812], [3.192, 3.757, 10.61], [7.631, 8.147, 11.664], [0.901, 7.964, 9.778], [0.816, 2.117, 12.244], [2.094, 8.621, 8.915], [2.665, 5.318, 15.395], [1.435, 9.415, 7.664], [3.192, 10.084, 5.776], [8.231, 4.339, 5.123], [9.979, 1.127, 12.128], [5.116, 2.912, 7.549], [6.744, 0.899, 8.339], [8.326, 6.65, 9.596], [7.1, 5.345, 5.805], [7.702, 2.66, 6.85], [7.386, 6.855, 8.308], [2.917, 9.583, 9.914], [7.171, 6.848, 5.125], [1.687, 3.951, 10.026], [4.335, 6.505, 8.994], [3.693, 0.688, 12.3], [8.011, 2.871, 11.788], [4.414, 10.164, 9.682], [8.388, 6.771, 11.208], [7.191, 9.439, 10.782], [1.708, 10.411, 6.407], [7.702, 8.119, 7.342], [9.097, 1.572, 5.035], [9.586, 2.861, 17.374], [6.78, 3.984, 13.848], [4.488, 10.1, 8.005], [6.295, 1.896, 7.147], [3.193, 7.516, 8.453], [3.502, 9.656, 12.808], [5.653, 8.899, 5.83], [4.717, 10.113, 6.396], [10.487, 3.394, 6.337], [2.216, 1.346, 12.232], [4.215, 4.748, 11.392], [4.193, 6.15, 10.56], [4.668, 5.962, 23.965], [1.133, 5.873, 20.155], [5.059, 5.801, 18.538], [6.106, 9.466, 22.438], [1.202, 0.753, 16.128], [5.405, 2.332, 16.308], [1.129, 7.831, 18.244], [7.953, 1.014, 19.871], [2.548, 7.658, 19.816], [0.658, 2.999, 13.568], [7.108, 0.767, 14.854], [0.519, 2.63, 16.585], [2.226, 5.964, 23.914], [0.856, 2.465, 22.433], [9.918, 9.464, 23.965], [4.992, 0.715, 22.147], [0.699, 5.557, 17.012], [5.177, 2.484, 18.6], [8.859, 9.69, 19.835], [10.24, 7.715, 22.15], [5.247, 9.687, 18.559], [4.993, 7.713, 22.152], [3.678, 5.943, 20.116], [10.242, 4.215, 22.149], [10.348, 9.464, 18.51], [2.226, 2.465, 23.906], [3.658, 9.333, 19.82], [8.772, 4.213, 23.542], [6.109, 2.464, 22.443], [7.847, 4.185, 19.912], [9.918, 5.964, 23.965], [7.651, 7.742, 19.824], [3.792, 2.429, 20.171], [4.992, 4.213, 22.151], [2.267, 0.712, 21.951], [6.466, 4.182, 18.362], [0.857, 5.965, 22.439], [2.226, 9.468, 23.912], [3.52, 4.212, 23.539], [7.477, 2.467, 23.921], [7.52, 4.21, 21.958], [3.982, 0.802, 18.309], [2.615, 4.055, 19.939], [10.254, 6.094, 18.693], [7.519, 0.72, 21.958], [1.302, 2.488, 20.186], [7.519, 7.714, 21.957], [4.667, 9.463, 23.962], [3.52, 0.712, 23.537], [6.382, 2.513, 20.304], [6.106, 5.963, 22.441], [3.364, 7.871, 15.082], [3.521, 7.713, 23.54], [7.476, 9.468, 23.912], [6.327, 9.343, 20.281], [2.27, 4.216, 21.953], [1.116, 9.454, 20.281], [8.771, 7.714, 23.541], [9.92, 2.463, 23.962], [10.24, 0.714, 22.147], [6.263, 7.729, 18.191], [0.839, 10.211, 14.295], [4.667, 2.462, 23.965], [9.029, 1.534, 18.066], [9.447, 4.173, 18.372], [2.496, 0.74, 19.794], [7.477, 5.965, 23.914], [8.912, 2.603, 20.429], [8.821, 5.976, 20.145], [2.269, 7.714, 21.956], [0.857, 9.464, 22.437], [8.772, 0.714, 23.542], [8.182, 7.941, 15.639], [6.483, 0.78, 18.45], [2.043, 8.673, 13.746], [3.522, 7.215, 17.948], [5.443, 9.486, 16.411], [9.114, 7.719, 18.352], [8.725, 3.408, 16.03], [4.968, 0.585, 15.24], [2.088, 6.999, 16.49], [10.105, 10.001, 16.556], [6.313, 7.663, 15.998], [4.304, 6.031, 14.51], [5.326, 5.932, 16.385], [5.835, 7.192, 14.094], [7.073, 2.7, 15.298], [9.05, 9.54, 14.535], [0.444, 4.784, 14.829], [3.837, 4.128, 18.287], [1.247, 5.48, 10.356], [3.06, 0.516, 15.68], [6.331, 6.047, 20.227], [0.763, 7.491, 14.948], [1.376, 0.363, 18.127]]}, "structure_after_r2SCAN": {"cell_angstrom": [10.5, 10.5, 29.0], "elements": "Si O O O O O O O O O Si O Si O O Si Si Si O O O O Si O O O O O Si O O Si O O O Si Si O O O O O O O O Si O Si O O Si Si Si O Si Si Si Si O O Si O O Si O O O Si O O Si O O O Hf Hf Hf O O Hf Hf O O O O Hf O O O Hf O O Hf O O O Hf O O Hf Hf Hf O Hf O O O O Hf O Hf O O O Hf Hf O O O O Hf O Hf O Hf O O O O Hf O O O O O O O Hf O O O O Hf Hf O O Sn O O O O Sn Sn O Sn Sn O O Sn La La O O O O O O", "tags": "10111111100010110000100100100100111111000100100010111111100011001100011121121111111122221112121212122121122122222111212221212212122211211121122211111111111111111111111", "positions_angstrom": [[6.965, 4.191, 12.133], [1.604, 3.578, 8.444], [8.865, 1.558, 9.651], [0.64, 3.187, 11.052], [7.835, 5.534, 11.895], [8.178, 9.57, 9.482], [7.502, 0.315, 11.622], [5.703, 4.191, 11.134], [5.674, 9.282, 10.278], [5.848, 6.997, 8.807], [1.526, 3.075, 6.911], [8.261, 9.441, 5.18], [8.525, 1.554, 11.244], [1.726, 1.472, 6.846], [9.982, 6.903, 11.652], [0.949, 6.954, 10.93], [8.939, 3.014, 5.826], [4.393, 4.19, 6.853], [9.164, 0.213, 7.303], [5.529, 4.785, 5.795], [4.416, 0.979, 10.534], [5.599, 0.946, 6.009], [9.341, 0.075, 5.686], [1.985, 7.458, 12.035], [7.541, 5.536, 7.365], [2.897, 3.779, 6.248], [4.521, 1.789, 13.065], [0.413, 10.182, 5.424], [8.28, 0.438, 8.624], [3.732, 4.934, 12.779], [4.138, 5.215, 8.086], [7.196, 8.347, 5.812], [3.173, 3.732, 10.516], [7.73, 8.212, 11.655], [0.864, 7.985, 9.682], [0.806, 2.014, 12.215], [2.11, 8.616, 8.887], [2.58, 5.533, 15.109], [1.435, 9.415, 7.664], [3.192, 10.084, 5.776], [8.231, 4.339, 5.123], [9.879, 1.194, 12.054], [5.116, 2.912, 7.549], [6.744, 0.899, 8.339], [8.36, 6.704, 9.57], [7.1, 5.345, 5.805], [7.702, 2.66, 6.85], [7.386, 6.855, 8.308], [2.961, 9.517, 9.92], [7.171, 6.848, 5.125], [1.648, 3.967, 10.029], [4.322, 6.529, 8.951], [3.691, 0.885, 12.021], [7.927, 2.938, 11.766], [4.438, 10.135, 9.64], [8.441, 6.815, 11.18], [7.191, 9.459, 10.765], [1.708, 10.411, 6.407], [7.702, 8.119, 7.342], [9.097, 1.572, 5.035], [9.513, 3.138, 17.042], [6.559, 4.184, 13.688], [4.488, 10.1, 8.005], [6.295, 1.896, 7.147], [3.198, 7.532, 8.362], [3.678, 9.896, 12.686], [5.653, 8.899, 5.83], [4.717, 10.113, 6.396], [10.487, 3.394, 6.337], [2.139, 1.272, 11.755], [4.185, 4.752, 11.261], [4.102, 6.192, 10.503], [4.444, 6.309, 23.483], [0.914, 6.247, 19.689], [4.889, 6.111, 18.119], [5.883, 9.812, 21.956], [1.075, 1.128, 15.539], [5.186, 2.614, 15.927], [0.958, 8.174, 17.757], [7.738, 1.316, 19.415], [2.354, 7.991, 19.364], [0.845, 2.594, 13.729], [6.936, 1.035, 14.498], [0.493, 3.005, 16.35], [2.002, 6.311, 23.432], [0.632, 2.812, 21.951], [9.695, 9.811, 23.483], [4.768, 1.062, 21.665], [0.57, 5.83, 16.611], [4.962, 2.798, 18.158], [8.674, 10.009, 19.343], [10.017, 8.062, 21.668], [5.054, 10.002, 18.104], [4.769, 8.06, 21.67], [3.468, 6.266, 19.672], [10.018, 4.562, 21.667], [10.176, 9.842, 17.995], [2.002, 2.812, 23.424], [3.464, 9.655, 19.364], [8.548, 4.56, 23.06], [5.886, 2.811, 21.961], [7.652, 4.507, 19.448], [9.695, 6.311, 23.483], [7.489, 8.102, 19.342], [3.566, 2.766, 19.708], [4.768, 4.56, 21.669], [2.044, 1.059, 21.469], [6.311, 4.469, 17.873], [0.634, 6.312, 21.957], [2.002, 9.815, 23.43], [3.296, 4.559, 23.057], [7.253, 2.814, 23.439], [7.296, 4.557, 21.476], [3.799, 1.115, 17.866], [2.401, 4.377, 19.464], [10.046, 6.437, 18.233], [7.296, 1.066, 21.476], [1.076, 2.828, 19.684], [7.295, 8.061, 21.475], [4.443, 9.81, 23.48], [3.296, 1.059, 23.054], [6.171, 2.841, 19.834], [5.882, 6.31, 21.959], [3.335, 8.034, 14.766], [3.297, 8.06, 23.058], [7.253, 9.814, 23.43], [6.146, 9.7, 19.805], [2.046, 4.563, 21.47], [0.903, 9.812, 19.778], [8.548, 8.06, 23.059], [9.696, 2.81, 23.48], [10.017, 1.06, 21.665], [6.117, 8.056, 17.732], [0.831, 10.379, 13.76], [4.444, 2.808, 23.483], [8.919, 1.793, 17.66], [9.264, 4.49, 17.945], [2.277, 1.064, 19.297], [7.253, 6.312, 23.432], [8.69, 2.919, 19.968], [8.614, 6.324, 19.659], [2.046, 8.061, 21.474], [0.633, 9.811, 21.955], [8.549, 1.061, 23.059], [8.039, 8.124, 15.179], [6.305, 1.1, 17.957], [2.101, 8.887, 13.439], [3.385, 7.544, 17.527], [5.273, 9.754, 15.968], [8.949, 8.071, 17.86], [8.706, 3.568, 15.615], [4.828, 0.868, 14.827], [1.951, 7.273, 16.104], [9.988, 10.381, 15.997], [6.165, 7.962, 15.557], [4.251, 6.171, 14.217], [5.263, 6.192, 16.005], [5.699, 7.378, 13.671], [6.958, 2.908, 15.126], [9.039, 9.641, 14.066], [0.498, 4.797, 14.578], [3.663, 4.46, 17.835], [1.26, 5.523, 10.25], [2.923, 0.712, 15.256], [6.133, 6.373, 19.761], [0.705, 7.781, 14.569], [1.217, 0.701, 17.599]]}, "run_times": ["melt and quench of 2 cells with the learned potential PET-MAD, 64 runs (167 atoms): 2,199 to 6,487 s each on 4 vCPUs (AMD EPYC, Intel Xeon).", "r²SCAN relaxation, 127 runs (167 atoms): 126 to 1,233 s each on 16 vCPUs (AMD EPYC, Intel Xeon).", "HSE06 single point, 4 runs (167 atoms): 661 to 1,401 s each on 16 vCPUs (AMD EPYC, Intel Xeon)."]}